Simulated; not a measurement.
{"formula": "V4O5(PO4)2", "space_group": "P1", "property": "magnetic ground state among collinear orders", "method": {"name": "r²SCAN+U (U = 1 eV on V)", "program": "dft", "known_error": "On oxides and halides with a U in our tests, it told rightly whether a magnet has a net moment or is an antiferromagnet in 158 of 184, missed measured ordered moments by 0.3 μB on average, and gave an order to 10 of 11 that really have none. Its competing phases and elements may have used one too. Put on one zero, their energies agreed within 0.13 meV per atom in nine of ten, but about one magnetic run in fifty ended in another state."}, "notes": ["The moments are spins alone, and a site's is that within a sphere whose radius is about 0.4 of its atom's shortest bond.", "A label such as V1 counts that element's sites, in the structure's order.", "A U can give moments to a compound with one d electron that really has none, as it does the metal SrVO₃, and VO₂, whose ions really pair."], "caution": "Some of these results are doubtful; see the notes after them.", "values": {"magnetic_order": "ferromagnetic", "kind_of_order_is_decided_in_this_method": true, "net_moment_μB_per_formula_unit": 4.0, "magnetisation_T": 0.23, "site_moments_μB": {"V1": 0.76, "V2": 0.82, "V3": 0.78, "V4": 0.72, "O2": -0.14, "O3": -0.14, "O7": -0.11, "O12": -0.13}, "list_of_orders": [{"order": "parallel spins", "energy_meV_per_magnetic_atom": 0}, {"order": "spins opposed in all of the V2–V4 pairs at 3.01 Å, none of the V3–V4 pairs at 3.07 Å, all of the V2–V4 pairs at 3.08 Å and all of the V2–V3 pairs at 3.77 Å", "energy_meV_per_magnetic_atom": 2.5}, {"order": "spins opposed in none of the V2–V4 pairs at 3.01 Å, all of the V3–V4 pairs at 3.07 Å, none of the V2–V4 pairs at 3.08 Å and all of the V2–V3 pairs at 3.77 Å", "energy_meV_per_magnetic_atom": 3.2}]}, "structure": {"cell": {"a": 4.87, "b": 4.922, "c": 8.651, "alpha": 88.83, "beta": 79.67, "gamma": 80.52}, "sites": [["V", "1a", 0, 0, 0], ["V", "1a", 0.144, 0.2917, 0.3558], ["V", "1a", 0.3114, 0.4901, 0.7431], ["V", "1a", 0.4833, 0.7254, 0.4149], ["P", "1a", 0.5522, 0.5477, 0.0596], ["P", "1a", 0.8153, 0.9683, 0.6439], ["O", "1a", 0.0292, 0.9773, 0.4882], ["O", "1a", 0.0951, 0.1031, 0.158], ["O", "1a", 0.1599, 0.256, 0.846], ["O", "1a", 0.2733, 0.4635, 0.5264], ["O", "1a", 0.3633, 0.6866, 0.9426], ["O", "1a", 0.3632, 0.5603, 0.2286], ["O", "1a", 0.5022, 0.0337, 0.3329], ["O", "1a", 0.5772, 0.8039, 0.6212], ["O", "1a", 0.6454, 0.2462, 0.0142], ["O", "1a", 0.6863, 0.26, 0.696], ["O", "1a", 0.7937, 0.7004, 0.0683], ["O", "1a", 0.8259, 0.4939, 0.3701], ["O", "1a", 0.9795, 0.8167, 0.7673]], "relaxed_in": "r²SCAN+U (U = 1 eV on V)", "starting_structure": "a calculated one from the Materials Project"}, "ground_state": {"method": "r²SCAN+U", "program": "dft", "energy_above_hull_meV_per_atom": 0}, "notes_on_the_results": {"notes": ["By their coarse meshes of k-points, the list's energies can be several meV off.", "The pairs that O bridges at over 140° are V–O–V at 3.52 to 3.77 Å (152 to 172°).", "This is the lowest state found from 38 collinear starts. The list's distances and energies, per V, are from rougher runs with fewer k-points, on the structure relaxed from parallel spins. With the two compared states relaxed and with the full k-points, the best other state lies 2.3 meV per V higher. The gap depends on the magnetic order: on the k-points of the final runs in r²SCAN+U, an order with opposed spins at +2.3 meV per V has a gap about 0.3 eV wider than the given order's. The list leaves out further states, from +3.3 up.", "The electrons with a U may settle in several states, and this is the lowest that a search found in this cell."]}}